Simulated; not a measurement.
{"formula": "VIr3Al2", "space_group": "P4/mmm", "property": "magnetic moments under pressure", "method": {"name": "r²SCAN, from cells of slightly less and more volume with the shape and atoms relaxed, at 0 K", "program": "dft", "known_error": "In our tests of r²SCAN on three strongly magnetic metals, the net moment's fall with pressure was within 12% of the measured one in two of them, but three times too small in YFe₂, and in 29 crystals whose d ln m/d ln V was 1 or more, another meta-GGA found no magnetic order in half, and typically differed by a factor of two in the rest."}, "notes": ["The values leave out spin–orbit coupling.", "The remaining notes are on the crystal's structure and ground state.", "r²SCAN can give a metal moments that are too large, or that the real one lacks, and can choose the wrong order."], "caution": "The crystal's structure or ground state is in some doubt; see the notes after the results.", "structure": {"cell": {"a": 2.881, "c": 9.807}, "sites": [["V", "1a", 0, 0, 0], ["Ir", "1d", 0.5, 0.5, 0.5], ["Ir", "2h", 0.5, 0.5, 0.1783], ["Al", "2g", 0, 0, 0.3391]], "relaxed_in": "r²SCAN", "starting_structure": "a calculated one from the Alexandria database"}, "values": {"log_moment_slope_with_log_volume": 3.66, "hydrostatic_bulk_modulus_GPa": 255}, "ground_state": {"method": "r²SCAN", "program": "dft", "energy_above_hull_meV_per_atom": 16, "magnetic_order": "antiferromagnetic"}, "notes_on_the_results": {"notes": ["With 2% less and more volume (steps of 0.02 in ln V), and the shape and atoms relaxed, in the same magnetic order, the pressure changes by +5.34 and −4.87 GPa, which is a bulk modulus of 255 GPa. Each 1% of volume changes a by 0.32% and c by 0.36%.", "The integral of the spin density's size, which is 0.18 μB per atom, changes by −7.35% when squeezed and by +7.28% when stretched, so d ln m/d ln V is 3.66.", "The remaining notes are on the crystal's structure and ground state.", "In its magnetic order, a distortion shifts atoms by up to 0.04 Å, which is averaged out in the structure that is given."]}, "run_times": {"this_property": ["r²SCAN relaxation in a fixed cell, 8 runs (24 atoms, 280 k-points, spin-polarised): from 56 s (2 steps) to 2.9 min (4 steps) on 16 vCPUs (AMD EPYC), summing to 14 min."]}}